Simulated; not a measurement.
{"formula": "Ni3Ir7", "space_group": "C2/m", "property": "a calculation that gave no result", "of": {"calculation": "magnetocrystalline anisotropy", "settings": {"functional": "r2SCAN", "self-consistent": false}}, "method": {"name": "magnetocrystalline anisotropy, for the crystal as relaxed in r²SCAN", "program": "dft"}, "notes": ["The remaining notes are on the crystal's structure and ground state.", "r²SCAN can give a metal moments that are too large, or that the real one lacks, and can choose the wrong order."], "structure": {"cell": {"a": 13.558, "b": 3.766, "c": 5.328, "beta": 101.63}, "sites": [["Ni", "2a", 0, 0, 0], ["Ni", "4i", 0.1981, 0, 0.5981], ["Ir", "2c", 0, 0, 0.5], ["Ir", "4i", 0.2013, 0, 0.107], ["Ir", "4i", 0.3985, 0, 0.6988], ["Ir", "4i", 0.3995, 0, 0.1968]], "relaxed_in": "r²SCAN", "starting_structure": "a calculated one from the Alexandria database"}, "ground_state": {"method": "r²SCAN", "program": "dft", "energy_above_hull_meV_per_atom": 70, "magnetic_order": "ferromagnetic"}, "notes_on_the_results": {"notes": ["The anisotropy is not settled, since the finest k-mesh gives K = 1.23 MJ/m³, but only to within about 0.57. Spin–orbit coupling is added to the collinear state by second variation. In r²SCAN the spin moments within atomic spheres are Ni1 0.84, Ni2 0.80, Ir1 0.44, Ir2 0.33, Ir3 0.40, Ir4 0.38 μB. The net spin moment gives μ₀M = 0.43 T. The magnetic atoms are taken to be those of Ni1, Ni2 and Ir1. The finest k-mesh has 8,505 points, with 83 empty bands and a smearing of 0.1 eV."]}, "run_times": {"this_calculation": ["r²SCAN single point with force-theorem magnetic anisotropy, 3 runs (10 atoms, 315 k-points, spin-polarised): from 83 s to 13 min (8,505-point k-mesh for the non-self-consistent bands) on 16 vCPUs (AMD EPYC), summing to 18 min.", "pymatgen, Ewald sums of magnetic dipoles: 1 s on 4 vCPUs (Intel Xeon).", "Together these used 4.8 vCPU-hours."]}}